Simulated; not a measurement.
{"formula": "WSe2", "space_group": "C2/m", "property": "orbital make-up of the electronic states", "method": {"name": "r²SCAN+rVV10, with Löwdin's projections of the states", "program": "our DFT code", "known_error": "In our tests on 61 crystals, our DFT code and VASP agreed within 0.05 eV on a centre and 1 point on a share nine times in ten, but another choice of orbitals often changes a share by 10 to 60% of itself, and typically moves a centre by 0.1 eV, or by 0.3 for an early metal's d and 0.7 for a metal's p."}, "notes": ["Our DFT code projects the states on free atoms' orbitals, made orthogonal by Löwdin's method, and our own script averages over energy, so counts and shares are approximate.", "A shell's centre is the mean energy of the middle 80% of its filled states, over all its element's atoms, and its marks are the means around their 10% and 90% points. Its count includes its share of the bonds, so a formally empty shell has one too.", "Energies are from the Fermi level, and states are counted down to −17 eV. A shell may have gaps between its marks, so its centre is a mean and needn't be a level. Weight in a distant band can pull a mark far out, and the centre too.", "Densities of states are of both spins, and are converged to about 5%, except beside narrow peaks and in dips. Those at the Fermi level are averaged over about 0.1 eV, so beside a steep edge they take in its tail.", "The rest of the states lies in shells that aren't named, such as most elements' outer s, or in no orbital, as between the atoms. Most metals' empty p shells aren't projected on, so their neighbours' counts and shares take in part of that weight.", "These states are calculated without spin–orbit coupling, which would split Se 4p and W 5d."], "caution": "The crystal's structure or ground state is in some doubt; see the notes after the results.", "structure": {"cell": {"a": 13.57, "b": 3.297, "c": 5.905, "beta": 102.6}, "sites": [["W", "4i", 0.2437, 0, 0.3078], ["Se", "4i", 0.1451, 0, 0.8701], ["Se", "4i", 0.3916, 0, 0.6567]], "relaxed_in": "r²SCAN+rVV10", "starting_structure": "a calculated one from the Alexandria database"}, "values": {"filled_shells": {"W 5d": {"electrons_per_atom": 4.9, "centre_eV": -3.15, "lower_mark_eV": null, "upper_mark_eV": -0.9}, "Se 4p": {"electrons_per_atom": 4.3, "centre_eV": -3.45, "lower_mark_eV": -5.9, "upper_mark_eV": -1.2}}, "states_at_the_fermi_level_per_eV_per_atom": 0.13, "mean_states_per_eV_per_atom_in_ranges_from_the_fermi_level": {"−1.5 to 0 eV": 0.59, "−0.3 to 0 eV": 0.18, "0 to 0.3 eV": 0.25, "0 to 1.5 eV": 0.23}, "shares_at_the_fermi_level_percent": {"W 5d": 51, "Se 4p": 46, "the rest": 3}, "states_at_the_fermi_level_per_eV_per_atom_of_its_element": {"W 5d": 0.19, "Se 4p": 0.086}}, "ground_state": {"method": "r²SCAN+rVV10", "program": "our DFT code", "energy_above_hull_meV_per_atom": 97, "magnetic_order": "none"}, "notes_on_the_results": {"notes": ["Part of W 5d lies far down, among the s bands, which pull its lower mark down to −7.8 eV, so that isn't given as a value.", "Within 1.5 eV of the Fermi level the density of states, per eV and atom and averaged over about 0.1 eV, is highest (1.20) at −1.30 eV. Within 1.5 eV of the Fermi level it is lowest (0.11) at +0.05 eV.", "The remaining notes are on the crystal's structure and ground state.", "The crystal lies 97 meV per atom above another structure of this formula, a measured one (COD 9012193) in space group P6_3/mmc.", "The ground state's bands, in r²SCAN+rVV10, touch or overlap only slightly, and that functional can close a real gap."]}, "run_times": {"this_property": ["Our DFT code, r²SCAN+rVV10 single point with density of states (6 atoms, 726 k-points, 5,292-point k-mesh for the density of states): 82 s on 16 vCPUs (Intel Xeon)."]}}